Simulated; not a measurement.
{"formula": "ScOs2", "space_group": "P6_3/mmc", "property": "relaxed structure and ground state", "method": {"name": "LAK", "program": "VASP 6.6.1", "in_general": "The crystal is relaxed with density functional theory in VASP, a plane-wave PAW code, using LAK, a meta-GGA functional, with spin. DFT starts from a learned potential's guess (PET-MAD or PET-OMat) where that lies near the starting structure, and from the starting structure too where the guess goes far. A few collinear magnetic orders are tried wherever a moment survives, and the relaxation keeps the starting symmetry unless such an order lowers it. All this is at 0 K, for perfectly ordered crystals, without zero-point energy, spin–orbit coupling, a Hubbard U or long-range dispersion forces. VASP gives the energies, forces and stresses, and our own optimiser moves the atoms and the cell, with the stress corrected for the finite cutoff."}, "structure": {"cell": {"a": 5.223, "c": 8.56}, "sites": [["Sc", "4f", "1/3", "2/3", 0.0672], ["Os", "2a", 0, 0, 0], ["Os", "6h", 0.8258, 0.6516, 0.25]], "relaxed_in": "LAK", "starting_structure": "a calculated one from the Materials Project", "before_relaxation": {"space_group": "P6_3/mmc", "cell": {"a": 5.177, "c": 8.597}, "sites": [["Sc", "4f", "1/3", "2/3", 0.067], ["Os", "2a", 0, 0, 0], ["Os", "6h", 0.8272, 0.6544, 0.25]]}}, "values": {"volume_Å3_per_atom": 16.85, "density_g_per_cm3": 13.97, "formation_energy_eV_per_atom": -0.457, "band_gap_eV": 0.0, "magnetic_order": "ferromagnetic", "net_spin_moment_μB_per_formula_unit": 0.24, "largest_atomic_spin_moment_μB": 0.17}, "notes_on_the_results": {"notes": ["Relaxed ScOs₂: space group P6_3/mmc, 12 atoms in the primitive cell, 16.85 Å³ per atom, 13.97 g/cm³", "Neighbours: Sc has 12 Os (6 at 3.05 and 6 at 3.07 Å) and 4 Sc (1 at 3.13 and 3 at 3.23 Å). Os1 has 6 Os at 2.66 Å and 6 Sc at 3.07 Å [icosahedron]. Os2 has 6 Os (2 at 2.49, 2 at 2.66 and 2 at 2.73 Å) and 6 Sc (4 at 3.05 and 2 at 3.07 Å) [icosahedron].", "Formation energy: −0.457 eV per atom, from hcp Sc (space group P6_3/mmc, ferromagnetic in LAK, unlike the real metal) and hcp Os (space group P6_3/mmc).", "Magnetism: undecided, since the lowest states are too close to rank with confidence. One has a net moment of 0.5 μB per formula unit, and the results here are for another, which is ferromagnetic, with a net moment of 0.24 μB per formula unit (μ₀M = 0.056 T). The moments within atomic spheres, whose radii are about 0.4 of each atom's shortest bond and so grow with it, are Sc −0.03, Os1 0.07, Os2 0.17 μB. DFT often gives a metal weak moments that the real one lacks, so these may not be real.", "This is the lowest state found from 24 collinear starts. On the structure relaxed from parallel spins, rougher runs with fewer k-points give the states these energies in meV per magnetic atom, by the share of pairs that are opposed: parallel (0.3 μB on Os), 0; half of Os1–Os2 at 4.49 Å and none of Os2–Os2 at 4.57 Å (0.3 μB on only 3/4 of the Os), +4.6; parallel (0.2 μB on only 5/8 of the Os), +4.8. With each relaxed and with the full k-points, the best other state lies 0.5 meV per magnetic atom higher. The list leaves out further states, from +5.2 up. The atoms that count as magnetic here are 3/4 of the Os.", "Band gap (LAK): none, so it is a metal. The density of states at the Fermi level, averaged over about 0.1 eV, is 0.84 per eV per atom. Its spin polarisation is 11%, in favour of the minority spin."]}, "run_times": {"this_calculation": ["VASP, LAK single point, 8 runs (12 atoms): from 5.0 min (144 k-points, light settings) to 2.3 h (144 k-points, spin-polarised, light settings) on 4 vCPUs, summing to 3.9 h.", "VASP, LAK single point, 24 runs (spin-polarised): from 5.7 min to 87 min (both of those: 12 atoms, 144 k-points, light settings) on 16 vCPUs, summing to 17 h.", "The learned potential PET-OMat, finite-difference Hessian to precondition DFT's relaxation, 17 runs: from 9 s (12 atoms) to 14 s (24 atoms) on 4 vCPUs, summing to 3.2 min.", "VASP, LAK relaxation, 9 runs (12 atoms): from 7.0 min (144 k-points, 4 steps) to 2.9 h (144 k-points, spin-polarised, 5 steps) on 16 vCPUs, summing to 7.3 h.", "VASP, LAK relaxation, 7 runs (24 atoms, spin-polarised): from 30 min (54 k-points, 4 steps) to 3.1 h (160 k-points, 4 steps) on 32 vCPUs, summing to 12 h.", "VASP, LAK relaxation, unfinished (12 atoms, 144 k-points, spin-polarised): 6.0 h on 16 vCPUs (AMD EPYC).", "VASP, LAK single point with band energies (12 atoms, 320 k-points, bands at 64 k-points, spin-polarised): 11 min on 16 vCPUs (Intel Xeon).", "Together these used 877 vCPU-hours."]}}